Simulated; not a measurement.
{"formula": "C2H14N2O6P2", "space_group": "P2_1/c", "property": "spin–orbit splittings at the band edges", "method": {"name": "r²SCAN with spin–orbit coupling", "program": "dft", "known_error": "In our tests on 11 semiconductors with no atom heavier than tellurium, r²SCAN's split-off energies were typically 5% under the measured ones (in Carrier and Wei, arXiv:cond-mat/0403409), while its gaps are usually too narrow, and its spin splittings have had only one test against measurement (Sakano et al., arXiv:1205.3005)."}, "notes": ["The bands, and so the gap, were made self-consistent with spin–orbit coupling, with no atom moved.", "The crystal has an inversion, which with time reversal keeps every level twofold, so no band's spins are split.", "The remaining notes are on the crystal's structure and ground state.", "In a crystal of molecules, the gap in r²SCAN+rVV10 was typically 35 to 45% narrower than by G₀W₀ in our tests."], "structure": {"cell": {"a": 4.62, "b": 15.582, "c": 6.37, "beta": 102.94}, "sites": [["C", "4e", 0.0344, 0.0254, 0.1043], ["H", "4e", 0.0597, 0.1536, 0.1954], ["H", "4e", 0.1253, 0.5106, 0.2979], ["H", "4e", 0.1675, 0.134, 0.9614], ["H", "4e", 0.1991, 0.6323, 0.533], ["H", "4e", 0.2575, 0.0116, 0.198], ["H", "4e", 0.1895, 0.6476, 0.0272], ["H", "4e", 0.4416, 0.7547, 0.8627], ["P", "4e", 0.4164, 0.1746, 0.5997], ["O", "4e", 0.1059, 0.1888, 0.4647], ["O", "4e", 0.3995, 0.6248, 0.0426], ["O", "4e", 0.4375, 0.1307, 0.8137], ["N", "4e", 0.0149, 0.1183, 0.0537]], "relaxed_in": "r²SCAN+rVV10", "starting_structure": "a measured one from the Crystallography Open Database"}, "values": {"r²SCAN_gap_without_the_coupling_eV": 6.76, "r²SCAN_gap_with_the_coupling_eV": 6.76, "valence_top_at": "Γ", "conduction_bottom_at": "Γ", "valence_spin_splitting_meV": 0, "valence_spin_splitting_coefficient_α_eV_Å": 0, "conduction_spin_splitting_meV": 0, "conduction_spin_splitting_coefficient_α_eV_Å": 0}, "ground_state": {"method": "r²SCAN+rVV10", "program": "dft", "energy_above_hull_meV_per_atom": 87, "magnetic_order": "none"}, "notes_on_the_results": {"notes": ["Without the coupling, neither edge is a threefold level that lies clear of the other bands, so no split-off energy is given.", "The remaining notes are on the crystal's structure and ground state.", "Its volume ends 6% smaller than in the measured structure from which it began. The calculation leaves out thermal and zero-point expansion."]}, "run_times": {"this_property": ["r²SCAN single point (52 atoms, 20 k-points): 30 s on 4 vCPUs (Intel Xeon).", "r²SCAN single point (52 atoms, 96 k-points): 19 s on 16 vCPUs (Intel Xeon).", "r²SCAN single point with band energies, 2 runs (52 atoms, 20 k-points): 11 s (bands at 14 k-points) and 19 s (bands at 64 k-points) on 16 vCPUs (Intel Xeon).", "r²SCAN+SOC single point with band energies (52 atoms, 20 k-points, with a search for the band edges over many further k-points): 25 s on 16 vCPUs (Intel Xeon).", "Together these used 22 vCPU-minutes."]}}